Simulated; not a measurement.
{"formula": "K3Na2I5", "space_group": "Immm", "property": "refractive index and optical absorption", "method": {"name": "r²SCAN+rVV10 by independent particles, moved to HSE06's gap, without excitons, local fields, phonons or spin–orbit coupling", "program": "dft", "known_error": "In our tests on 54 crystals with direct gaps over 1.2 eV, it missed the refractive index measured below the gap by 3% on average, while Abbe numbers were about a quarter too high, and absorption near the edge was often only half the measured."}, "notes": ["The onsets rest on HSE06's gap, which is too narrow in such halides, and leave out excitons, which lower a real edge and so take back part of that error. In our tests on five, that gap lay from 1.5 eV under the measured edge of absorption to 0.3 above it.", "The remaining notes are on the crystal's structure and ground state.", "The gap of a halide in r²SCAN+rVV10 is typically 25 to 35% too narrow, by our tests.", "With spin–orbit coupling a gap in r²SCAN+rVV10 is usually too narrow, so it needn't be nearer the real one than the gap without."], "caution": "Some of these results are doubtful; see the notes after them.", "values": {"refractive_index_at_long_wavelengths": 1.77, "electronic_permittivity": 3.13, "refractive_index_at_589_nm": 1.81, "birefringence_at_long_wavelengths": 0.003, "birefringence_at_589_nm": 0.003, "abbe_number": 26, "onset_of_direct_absorption_at_1_per_μm_eV": 4.84, "onset_above_band_gap_eV": 0.04, "onset_of_direct_absorption_at_10_per_μm_eV": 5.69, "direct_absorption_at_589_nm_per_μm": 0, "efficiency_of_an_ideal_solar_cell_0.5_μm_thick_by_direct_absorption_percent": 0.0}, "structure": {"cell": {"a": 4.722, "b": 6.837, "c": 24.101}, "sites": [["K", "2a", 0, 0, 0], ["K", "4i", 0, 0, 0.3944], ["Na", "4i", 0, 0, 0.2018], ["I", "2d", 0.5, 0, 0.5], ["I", "4j", 0.5, 0, 0.1082], ["I", "4j", 0.5, 0, 0.2906]], "relaxed_in": "r²SCAN+rVV10", "starting_structure": "a calculated one, made by putting other elements into a structure from the Materials Project or the Crystallography Open Database and relaxing it with the learned potential PET-OMat"}, "ground_state": {"method": "r²SCAN+rVV10", "program": "dft", "energy_above_hull_meV_per_atom": 13, "magnetic_order": "none"}, "notes_on_the_results": {"notes": ["Every transition is moved up by 0.40 eV, which makes the least direct gap 4.80 eV, as in HSE06. That is also its band gap.", "The transition across r²SCAN+rVV10's least direct gap, at Γ, is allowed: its Kane energy 2|p|²/m is 2.94 eV, as a mean over polarisations (0.00 along a, 8.8 along b and 0.00 along c). Another strong transition lies only 0.05 eV higher, and isn't counted.", "The polarisations' onsets lie close together: their spread, from where one reaches 1 per μm to where all do, is 0.06 eV.", "Up to 12 eV, the mean ε₂, smoothed by 0.1 eV, has peaks of 6.7 at 7.0 eV and 5.7 at 8.9 eV.", "Spin–orbit coupling, which is left out, narrows the least direct gap by 0.34 eV, and may move the onsets by as much."]}, "run_times": {"this_property": ["HSE06 single point with band energies (10 atoms, 15 k-points, bands at 5 k-points): 13 s on 16 vCPUs (Intel Xeon).", "r²SCAN+rVV10 single point with independent-particle optics (10 atoms, 40 k-points, 20-point k-mesh for the optics, 131 bands, k·p interpolation between the k-points): 1.9 min on 4 vCPUs (Intel Xeon).", "r²SCAN+rVV10 single point with independent-particle optics (10 atoms, 40 k-points, 1 k-point for the optics, 31 empty bands): 45 s on 4 vCPUs (Intel Xeon).", "Together these used 14 vCPU-minutes."]}}